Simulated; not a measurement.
{"step": "CH3CH(CH3)OH* → CH3CH(CH2)OH* + H*", "covered_by": "(MeCp)*, 3 in the cell, or 1.9 a nm²", "abbreviations": {"MeCp": "methylcyclopentadienyl, C6H7"}, "face": "Rh(111)", "about": "Part of a network of reactions for the thermal atomic layer deposition of Rh on itself. The slab was cut from the crystal at rev-vdW-DF2's lattice (a = 3.811 Å), and is 6.6 Å thick, with its lowest 50% of atoms held. In rev-vdW-DF2's tests of this slab with Cl, CO and an adatom, a finer k-mesh than the energies' moved an energy of adsorption by up to 0.01 eV (0.6%), a wider cell (where the site was the same) by 0.04 eV (2.1%), and more held layers by 0.06 eV (3.0%), where the percentages are of those energies' mean size. The clean slab has no moment in rev-vdW-DF2, but r²SCAN+rVV10 has a magnetic state that is 3 meV an atom lower, which isn't used.", "method": "Plane-wave PAW DFT in our DFT code. rev-vdW-DF2 made the structures and vibrations, from starts that learned potentials proposed, and r²SCAN+rVV10, optB88-vdW and RPBE are single points on those structures. optB88-vdW is close kin to rev-vdW-DF2, so their agreement shows little. RPBE has no dispersion, so it binds large fragments too weakly, to the slab and to each other. A star marks what is adsorbed. Energies are electronic, with no zero-point energy unless they say so. PET-MAD ran with D3 dispersion. The slab is Rh100, with its lowest 50 atoms held, in a cell of 1.57 nm² by 25 Å, with a dipole correction. Its k-mesh is 2×2 shifted for structures and 3×3 for energies, which are extrapolated from a Gaussian smearing of 0.2 eV. Each energy had a search for lower electronic states. rev-vdW-DF2's also tested for a magnet, and the other methods have spin only where it found one. In a bond or a structure the slab's atoms are marked (s) and the layer's (l), and z is from the slab's highest atom under the layer alone. Atoms count as bonded within 1.22 times the sum of their covalent radii plus 0.1 Å, and hollows of different stacking aren't told apart. Wavenumbers are with the slab held still, so by the reduced mass the stretch of a bond to one of its atoms is too low, by up to about half where that atom is much the lighter. The layer is held still too, so the stretch of a heavy atom's bond to one of its light atoms can be several times too low. The layer's copies are spectators, and whatever the equation names is added to them. Every structure has that same count, which stay whole on the slab but are arranged anew, and its energy is taken against the layer alone, as its own search arranged it, which needn't be the lowest way. What is added can squeeze the spectators into the rest of a small cell, which can cost more than on a wide face at this coverage. Only a metal atom that is added, bare or in a complex, may bond to spectators, and not if one of its ligands is their like. Any other bond to one counts as another species, and so as another step. Whether such a layer would form, or last at a process's temperature, isn't tested here. Each reactant and product is at its lowest found, in a cell of its own with the whole layer.", "the_layer_alone_in_rev-vdW-DF2": {"copies_by_their_bonds": {"C to 1 Rh (×5)": 3}}, "search": "The learned potential PET-MAD began 18 scans and 40 guesses with the bonds half made, tried tops in 64 further arrangements of the spectators, and refined the lowest. DFT tried 3 of its lowest paths, and a lower one may exist. Moves between sites, of the spectators too, are taken to be faster than the step.", "known_errors": ["Against 15 barriers of small molecules on Ru, Rh, Ir and NiAl, derived from measurements (three are those of functionals that match molecular beams, one of them RPBE), the mean absolute error was 0.41 eV (46% of the mean size) in rev-vdW-DF2, 0.50 (55%) in r²SCAN+rVV10, 0.35 (39%) in optB88-vdW and 0.16 (18%) in RPBE. On average rev-vdW-DF2 put the 7 from the gas 0.56 eV (77%) too low, the 5 splittings on the surface 0.29 eV (31%) too low and the 3 recombinations 0.28 eV (22%) too high. In rev-vdW-DF2, 29 differences between them of over 0.2 eV (0.87 on average) were 58% off, and 86% had the right sign. So rev-vdW-DF2 missed our pass mark (0.2 eV and 25%, with differences under 50% off and 85% right in sign). RPBE met it. Trends between faces are barely tested. No measured case had a halogen, a precursor or a large ligand, or was on Mo or a silicide.", "That check is of clean faces. Among spectators only two values were checked, water's binding among O on Ru and CO's barrier to burning among O on Rh (with 0.44 of a layer, against the measured 0.5), and the mean absolute error was 0.18 eV (20% of the mean size) in rev-vdW-DF2, 0.33 (37%) in r²SCAN+rVV10, 0.18 (21%) in optB88-vdW and 0.27 (30%) in RPBE. These are too few for a pass.", "A lower arrangement may exist. A fragment that is no step's reactant has seldom had such a start.", "Of 161 random states and tops on covered faces, a search twice as long from another seed found one lower by over 0.1 eV for 29 (18%), by 1.12 eV at most, and only a higher one for 25. It found one for 1 of the 2 that had none.", "In 14 random cases with no spin in the narrower cells, VASP's r²SCAN+rVV10 gave the saddles' heights over their two ends within 0.008 eV of this program's on average (1.0% of their mean size), and 0.04 eV at worst."], "outcome": "The top is a saddle that was converged on DFT's forces, with a negative curvature along its mode. DFT relaxations from its two sides gave the structures before and after it. Those could stop at 0.05 eV/Å, so either may be a shelf and no true minimum.", "top_above_the_reactants_eV": {"covered": {"rev-vdW-DF2": 0.73, "r²SCAN+rVV10": 0.65, "optB88-vdW": 0.85, "RPBE": 1.24, "range": "0.59 eV, 68% of their mean size (0.20 eV without RPBE)"}, "clean": {"rev-vdW-DF2": 0.68, "r²SCAN+rVV10": 0.63, "optB88-vdW": 0.78, "RPBE": 0.92}}, "top_above_the_free_molecule_eV": {"covered": {"rev-vdW-DF2": 0.03, "r²SCAN+rVV10": -0.19, "optB88-vdW": 0.0, "RPBE": 1.5, "range": "1.69 eV, 393% of their mean size (0.22 eV without RPBE)", "signs": "differ, but only by RPBE's"}, "clean": {"rev-vdW-DF2": -0.15, "r²SCAN+rVV10": -0.4, "optB88-vdW": -0.11, "RPBE": 0.98}}, "rise_of_the_top_from_the_clean_face_eV": {"rev-vdW-DF2": 0.18, "r²SCAN+rVV10": 0.21, "optB88-vdW": 0.12, "RPBE": 0.53, "range": "0.41 eV, 158% of their mean size (0.09 eV without RPBE)", "signs": "agree"}, "rates": {"about": "By transition-state theory, at kT/h over the highest in free energy of the top and the two sides, with no tunnelling, diffusion or count of equivalent paths. Where two fragments meet, a constant is per site, and is to be multiplied by both coverages. The adsorbate's atoms vibrate harmonically on a rigid slab, with imaginary modes and those under 50 cm⁻¹ raised to that, which understates the entropy of what is loosely bound. They leave out the layer's own vibrations and the entropy of its arrangements. The products apart have no energy here, so no rise to them is counted.", "°C": [200, 300, 400], "forward": {"rev-vdW-DF2_zero_point_change_to_the_top_eV": -0.17, "rev-vdW-DF2_prefactor_over_the_top_at_300_°C_per_s": "1.1e+12", "log10_rate_constant_per_s": {"rev-vdW-DF2": [6.0, 7.1, 7.9], "r²SCAN+rVV10": [6.8, 7.8, 8.5], "optB88-vdW": [4.8, 6.1, 7.0], "RPBE": [0.6, 2.7, 4.1], "range": [6.2, 5.1, 4.4], "range_without_RPBE": [2.0, 1.7, 1.5]}}, "from_the_gas": {"about": "Of an ideal gas that is trapped at every collision, and then either leaves or takes this step, on 15 sites a nm². It assumes a free way to where the path begins, which may be a ready hole in the layer, so the real chance may be orders of magnitude lower.", "collisions_per_site_and_s_at_10_Pa": [10000.0, 9500.0, 8700.0], "log10_chance_per_collision_if_the_way_in_is_free": {"rev-vdW-DF2": [-3.4, -3.5, -3.5], "r²SCAN+rVV10": [-1.1, -1.5, -1.8], "optB88-vdW": [-3.1, -3.3, -3.3], "RPBE": [-19.1, -16.5, -14.5], "range": [18.0, 15.0, 12.7], "range_without_RPBE": [2.3, 2.0, 1.7]}}}, "in_rev-vdW-DF2": {"apart": {"CH3CH(CH3)OH*": "no bond to the slab", "H*": "H to 3 Rh"}, "along_the_path": {"before": {"eV_against_the_top_on_the_structures_mesh": -0.67, "parting_C7–H10_Å": 1.11, "bonded": "no bond to the slab"}, "top": {"eV_against_the_top_on_the_structures_mesh": 0.0, "parting_C7–H10_Å": 1.52, "bonded": "C to 1 Rh; H to 1 Rh"}, "after": {"eV_against_the_top_on_the_structures_mesh": -0.53, "parting_C7–H10_Å": 2.44, "bonded": "C to 1 Rh; H to 3 Rh; O to 1 Rh"}}, "at_the_top": {"bonds_to_the_slab_Å": {"C7–Rh(s)": [2.24], "H10–Rh(s)": [1.66]}, "own_bonds_Å": {"C1–C5": 1.52, "C5–C7": 1.52, "C5–O11": 1.45}, "bader_charge_e": -0.09, "bader_charges_e": {"C1": 0.01, "C5": 0.47, "C7": -0.14, "O11": -1.04}, "work_function_eV": {"the_layer_alone": 3.85, "with_it": 3.65}, "wavenumbers_cm-1": "961i 68 81 95 114 158 241 307 345 373 407 527 604 739 792 902 953 989 1066 1113 1126 1218 1272 1331 1360 1384 1412 1431 1729 2841 2858 2936 2973 2978 3012 3330", "to_the_nearest_spectators_Å": ["H3–H(l) 2.36", "O11–H(l) 2.61", "H4–H(l) 2.70"], "structure_Å": "C1 0.00 0.00 3.19; H2 0.53 0.78 3.76; H3 0.54 -0.15 2.23; H4 0.02 -0.94 3.76; C5 -1.43 0.41 2.91; H6 -1.94 0.61 3.88; C7 -2.26 -0.63 2.18; H8 -2.19 -1.60 2.70; H9 -3.33 -0.35 2.16; H10 -1.29 -1.16 1.13; O11 -1.37 1.68 2.21; H12 -2.29 1.95 1.95; Rh(s) -2.32 -0.65 -0.06; H(l) 2.77 -0.90 2.46; H(l) 1.00 2.74 2.32; H(l) 1.72 -2.60 2.46"}}, "notes": ["CH3CH(CH3)OH* is bound differently on the clean face (O to 1 Rh), so the two faces' values are of unlike states.", "Some of the clean face's values are from a cell of another width.", "In RPBE the reactant lies above the free molecule at this structure, so barriers and rates from that state mean little there."], "doubts": ["The barrier to getting through the layer from the gas has no estimate here, and may be what limits this step."], "run_times": ["a search for a fragment's layers with the learned potential PET-MAD (191 atoms): 3,828 s on 16 vCPUs (AMD EPYC).", "anneals by molecular dynamics, and relaxations with a learned potential, and not DFT (139 atoms): 109 s on one shared H100.", "relaxations with a learned potential, and not DFT (139 atoms): 2 s on one shared H100.", "rev-vdW-DF2 relaxation of a slab in our DFT code, 4 runs (139 atoms): 261 to 433 s each on 16 vCPUs (AMD EPYC).", "a run of our DFT code that needed more memory (139 atoms): 1,418 s on 16 vCPUs (AMD EPYC).", "rev-vdW-DF2 single point on a slab in our DFT code, with a search for lower electronic states (139 atoms): 635 s on 32 vCPUs (AMD EPYC).", "a search for a fragment's poses with the learned potential PET-MAD (112 atoms): 1,099 s on 16 vCPUs (AMD EPYC).", "a search for a step's saddles with the learned potential PET-MAD, 2 runs (112 to 151 atoms): 1,062 to 1,820 s each on 16 vCPUs (AMD EPYC, Intel Xeon).", "a search for a fragment's poses among spectators with the learned potential PET-MAD (151 atoms): 1,022 s on 16 vCPUs (Intel Xeon).", "rev-vdW-DF2 search for a saddle and its ends in our DFT code, with the learned potential PET-MAD choosing the steps (151 atoms): 2,211 s on 16 vCPUs (Intel Xeon).", "rev-vdW-DF2 single point on a slab in our DFT code, with a search for lower electronic states, 3 runs (139 to 151 atoms): 92 to 1,276 s each on 16 vCPUs (AMD EPYC, Intel Xeon).", "r²SCAN+rVV10 single point on a slab in our DFT code, with a search for lower electronic states, 2 runs (139 to 151 atoms): 949 to 1,041 s each on 16 vCPUs (Intel Xeon).", "optB88-vdW single point on a slab in our DFT code, with a search for lower electronic states, 2 runs (139 to 151 atoms): 193 to 456 s each on 16 vCPUs (Intel Xeon).", "RPBE single point on a slab in our DFT code, with a search for lower electronic states, 2 runs (139 to 151 atoms): 103 to 117 s each on 16 vCPUs (AMD EPYC).", "rev-vdW-DF2 force constants of an adsorbate by finite differences in our DFT code, 2 runs (151 atoms): 1,796 to 2,048 s each on 16 vCPUs (Intel Xeon)."]}